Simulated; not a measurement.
{"material": "amorphous W₇₈Ti₂₂", "family": "amorphous metals", "design": {"base": "W", "second": "Ti", "second_percent": 22, "third": null, "third_percent": 0, "fourth": null, "fourth_percent": 0}, "nominal_atomic_percent": {"Ti": 22.0, "W": 78.0}, "method": "One cell of this glass, which learned potentials quenched from the melt and DFT then relaxed. One cell's values scatter about the glass's. So fast a quench leaves more disorder than a real glass has, and the composition may really crystallise or unmix. VASP then calculated the cells in r²SCAN at one k-point, without spin. A cell counts as relaxed if no force is over 0.15 eV/Å. For the moduli, our DFT code relaxed the atoms of this cell further, to a tolerance of 0.01 eV/Å, in r²SCAN at one k-point, at VASP's volume and with spin treated as in VASP. No atom moved by more than 0.06 Å. Our DFT code then relaxed the atoms again under each of six strains, at ±1%. A cell gives no moduli if an atom then moves by over 0.15 Å. One k-point is coarse for a metal, so a finer mesh could move the moduli either way. The moduli are Voigt's averages, an upper bound. Neighbours are counted within the mean of their solid-angle shells, and their means are over the atoms. The mean bond length averages each kind of bond's median. The formation energy is from the elements' crystals and molecules, whose runs had their own cutoff and k-meshes, with no correction.", "check_against_measurements": {"summary": "Against measurements on amorphous metals, this method's mean error, and its root-mean-square error in a change, were: density 3% high and 9% (31 cases); Young's modulus 9% low and 17% (58 cases, and 2 with no value). Over amorphous materials of all sorts, they were 1% high and 2% for 50 bond lengths, and 1% high and 13% for 53 coordination numbers. No formation energy or thermal conductivity was compared. Magnetisations were compared almost only for alloys rich in Fe, Co and Ni. The spins start parallel, so a dilute alloy can keep a moment here and really be no ferromagnet, as Co₄₅Y₅₅ did, with 0.12 T. Moduli for which DFT relaxed the atoms under strain, as here, weren't compared with measurements. In those that were, a learned potential proposed how the atoms shift, which relaxes them less fully, and so gives stiffer values. So this record's method is probably further below measured moduli, on average, than that comparison shows.", "properties": {"density": {"bar": "missed, with an error in a change of 9%, against a bar of 5.5% and 80% for predicting no change", "least_change_taken_as_resolved": "10%"}, "Young's modulus": {"bar": "unchecked", "least_change_taken_as_resolved": "22%"}}}, "atoms_in_the_cell": {"Ti": 22, "W": 78}, "density_g_per_cm3": 15.452, "youngs_modulus_gpa": 156.735, "mean_coordination": 12.86, "mean_bond_length_angstrom": 2.904, "formation_energy_ev_per_atom": 0.303, "bulk_modulus_gpa": 230.777, "shear_modulus_gpa": 56.509, "failures": [], "structure_from_the_learned_potential": {"cubic_cell_side_angstrom": 11.841, "positions_angstrom": {"Ti": [[5.378, 0.826, 7.942], [10.693, 10.681, 6.275], [0.513, 1.793, 6.847], [6.591, 8.281, 9.898], [3.042, 2.289, 1.46], [8.068, 2.524, 1.143], [10.698, 11.113, 3.64], [8.237, 1.042, 3.439], [9.996, 5.323, 10.167], [10.083, 3.034, 8.102], [7.6, 7.115, 2.826], [8.724, 6.287, 5.126], [9.733, 1.303, 10.846], [7.226, 0.059, 0.619], [0.392, 2.044, 9.846], [3.422, 10.747, 7.983], [3.112, 9.955, 3.238], [5.796, 10.932, 10.218], [9.061, 10.211, 10.983], [7.845, 9.327, 5.076], [5.799, 9.505, 7.571], [0.629, 5.06, 11.251]], "W": [[9.495, 4.608, 3.08], [9.348, 7.617, 9.255], [2.214, 7.19, 10.924], [5.468, 6.102, 8.038], [4.049, 9.239, 10.619], [7.515, 0.787, 9.566], [6.405, 9.329, 0.673], [7.693, 11.794, 6.25], [6.871, 4.152, 3.08], [3.769, 8.017, 1.166], [8.424, 9.916, 8.065], [11.615, 6.264, 4.16], [7.168, 5.828, 10.231], [3.836, 5.786, 5.86], [6.457, 4.858, 5.581], [1.598, 9.534, 9.698], [3.315, 8.825, 5.8], [7.579, 2.282, 7.389], [2.832, 3.539, 10.896], [10.971, 9.666, 8.841], [5.701, 1.781, 2.139], [8.228, 5.136, 0.714], [11.068, 9.501, 1.442], [1.046, 7.128, 1.706], [2.124, 4.845, 3.792], [10.055, 0.275, 1.33], [10.136, 0.336, 8.46], [7.884, 3.289, 10.372], [10.436, 8.104, 6.461], [4.199, 3.311, 4.091], [7.927, 4.797, 7.898], [9.975, 8.079, 3.379], [2.906, 2.105, 8.685], [4.3, 11.252, 1.009], [2.994, 5.11, 8.634], [6.204, 11.181, 3.194], [8.655, 7.754, 0.159], [2.613, 0.28, 10.884], [3.393, 7.782, 8.251], [1.65, 11.265, 5.29], [1.024, 11.661, 8.283], [10.653, 2.153, 3.148], [1.351, 2.005, 3.986], [3.713, 0.655, 3.585], [0.42, 6.982, 8.824], [7.689, 7.374, 7.315], [10.539, 6.282, 1.266], [1.289, 11.719, 2.157], [1.286, 6.499, 6.323], [1.112, 9.164, 7.075], [10.348, 3.531, 0.389], [10.023, 1.256, 5.694], [4.824, 3.396, 6.953], [1.796, 9.675, 0.567], [0.372, 4.177, 2.135], [10.367, 5.63, 7.124], [8.441, 9.987, 2.238], [5.492, 8.696, 3.147], [3.146, 5.272, 1.236], [6.008, 6.623, 0.851], [6.069, 1.767, 5.052], [4.901, 5.939, 3.248], [2.71, 7.359, 3.692], [5.072, 1.583, 11.171], [0.592, 8.973, 4.339], [11.391, 8.032, 11.114], [0.576, 4.27, 8.353], [8.749, 3.434, 5.335], [11.782, 11.264, 11.12], [5.42, 3.572, 9.487], [2.222, 3.733, 6.264], [5.505, 3.987, 0.501], [4.917, 10.936, 5.503], [11.503, 3.918, 5.354], [5.676, 7.618, 5.519], [4.513, 6.121, 10.641], [0.473, 1.831, 0.68], [3.291, 1.267, 6.167]]}}, "structure_relaxed_by_dft": {"cubic_cell_side_angstrom": 11.827, "positions_angstrom": {"Ti": [[5.321, 0.808, 7.957], [10.644, 10.627, 6.223], [0.44, 1.719, 6.725], [6.628, 8.309, 9.909], [3.058, 2.298, 1.462], [8.11, 2.516, 1.193], [10.77, 11.197, 3.663], [8.259, 0.99, 3.414], [10.024, 5.199, 10.094], [10.038, 3.008, 8.1], [7.607, 7.2, 2.78], [8.662, 6.314, 5.079], [9.703, 1.316, 10.818], [7.183, 0.116, 0.614], [0.348, 2.076, 9.81], [3.395, 10.773, 7.938], [3.036, 9.886, 3.202], [5.812, 10.942, 10.159], [9.029, 10.266, 10.981], [7.866, 9.313, 5.062], [5.797, 9.505, 7.549], [0.634, 5.032, 11.232]], "W": [[9.557, 4.62, 3.085], [9.37, 7.591, 9.278], [2.182, 7.191, 10.901], [5.452, 6.162, 8.057], [4.035, 9.279, 10.642], [7.535, 0.745, 9.548], [6.406, 9.342, 0.666], [7.626, 11.714, 6.305], [6.903, 4.176, 3.068], [3.796, 7.984, 1.142], [8.42, 9.887, 8.057], [11.571, 6.258, 4.136], [7.15, 5.836, 10.24], [3.848, 5.76, 5.889], [6.415, 4.811, 5.588], [1.598, 9.518, 9.681], [3.352, 8.749, 5.837], [7.516, 2.258, 7.382], [2.826, 3.513, 10.894], [10.96, 9.638, 8.838], [5.695, 1.801, 2.134], [8.229, 5.12, 0.7], [11.129, 9.509, 1.453], [1.077, 7.186, 1.706], [2.146, 4.864, 3.83], [10.042, 0.283, 1.348], [10.137, 0.316, 8.445], [7.833, 3.274, 10.359], [10.408, 8.039, 6.492], [4.224, 3.289, 4.127], [7.895, 4.789, 7.91], [9.974, 8.148, 3.422], [2.87, 2.119, 8.603], [4.28, 11.25, 0.973], [2.983, 5.066, 8.633], [6.195, 11.154, 3.16], [8.69, 7.764, 0.19], [2.579, 0.321, 10.828], [3.382, 7.774, 8.298], [1.645, 11.25, 5.236], [0.979, 11.644, 8.267], [10.702, 2.164, 3.191], [1.392, 1.987, 3.916], [3.75, 0.605, 3.552], [0.417, 6.962, 8.791], [7.693, 7.387, 7.351], [10.566, 6.268, 1.269], [1.332, 11.741, 2.114], [1.291, 6.443, 6.333], [1.121, 9.139, 7.049], [10.352, 3.54, 0.425], [9.826, 1.244, 5.729], [4.803, 3.39, 6.96], [1.818, 9.686, 0.522], [0.457, 4.151, 2.132], [10.331, 5.596, 7.123], [8.476, 10.005, 2.221], [5.435, 8.687, 3.141], [3.145, 5.274, 1.26], [6.026, 6.65, 0.843], [6.082, 1.698, 5.062], [4.926, 5.901, 3.282], [2.705, 7.352, 3.721], [4.989, 1.589, 11.139], [0.599, 8.894, 4.419], [11.354, 8.037, 11.126], [0.566, 4.249, 8.338], [8.732, 3.526, 5.368], [11.777, 11.288, 11.083], [5.387, 3.617, 9.469], [2.171, 3.712, 6.229], [5.483, 3.973, 0.491], [4.905, 10.913, 5.466], [11.439, 3.912, 5.358], [5.711, 7.602, 5.49], [4.488, 6.077, 10.656], [0.497, 1.819, 0.648], [3.283, 1.251, 6.126]]}}, "run_times": ["tight r²SCAN relaxation in our DFT code, 6 runs (100 atoms): 42 to 81 s each on 16 vCPUs (AMD EPYC, Intel Xeon).", "r²SCAN relaxations in our DFT code at a strain of each sign, 27 runs (100 atoms): 70 to 274 s each on 16 vCPUs (AMD EPYC, Intel Xeon)."]}